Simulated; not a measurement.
{"formula": "Ba3Sb2O", "space_group": "Cmcm", "property": "Bader charges", "method": {"name": "r²SCAN+rVV10, with Bader's analysis of the density", "program": "our DFT code", "known_error": "In our tests on over 100 crystals, our DFT code's and VASP's mean charges of an element differed by 0.01 e in the median, and by about 0.3 e at most, in perchlorates, where our DFT code's match a calculation with all the electrons."}, "notes": ["A Bader charge is not an oxidation state: in a salt it's usually smaller, and in an alloy it also counts how the atoms share the space.", "Our own script averages the atoms' charges, and gives any maximum of the density on a bond between two like atoms of a non-metal or metalloid to those atoms.", "The values leave out spin–orbit coupling.", "The remaining notes are on the crystal's structure and ground state.", "With spin–orbit coupling a gap in r²SCAN+rVV10 is usually too narrow, so it needn't be nearer the real one than the gap without."], "caution": "The crystal's structure or ground state is in some doubt; see the notes after the results.", "structure": {"cell": {"a": 11.327, "b": 9.769, "c": 7.311}, "sites": [["Ba", "4c", 0, 0.1559, 0.25], ["Ba", "8e", 0.345, 0, 0], ["Sb", "8g", 0.1262, 0.816, 0.25], ["O", "4c", 0, 0.4182, 0.25]], "relaxed_in": "r²SCAN+rVV10", "starting_structure": "a calculated one from the Alexandria database"}, "values": {"mean_charges_e": {"Ba": 1.35, "Sb": -1.3, "O": -1.46}, "mean_basin_volumes_Å3": {"Ba": 28.7, "Sb": 49.4, "O": 17.3}}, "ground_state": {"method": "r²SCAN+rVV10", "program": "our DFT code", "energy_above_hull_meV_per_atom": 60, "magnetic_order": "none"}, "notes_on_the_results": {"notes": ["The remaining notes are on the crystal's structure and ground state.", "The crystal lies 60 meV per atom above another structure of this formula, a measured one (COD 2011977) in space group Pbam.", "In r²SCAN+rVV10, a gap as narrow as this crystal's is often half the real one, or less."]}, "run_times": {"this_property": ["Our DFT code, r²SCAN+rVV10 single point with Bader charges (12 atoms, 96 k-points): 35 s on 4 vCPUs (Intel Xeon)."]}}